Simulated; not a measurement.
{"formula": "AgMn2InTe4", "space_group": "I-42m", "property": "Bader charges", "method": {"name": "r²SCAN+rVV10, with Bader's analysis of the density", "program": "our DFT code", "known_error": "In our tests on over 100 crystals, our DFT code's and VASP's mean charges of an element differed by 0.01 e in the median, and by about 0.3 e at most, in perchlorates, where our DFT code's match a calculation with all the electrons."}, "notes": ["A Bader charge is not an oxidation state: in a salt it's usually smaller, and in an alloy it also counts how the atoms share the space.", "Our own script averages the atoms' charges, and gives any maximum of the density on a bond between two like atoms of a non-metal or metalloid to those atoms.", "The values leave out spin–orbit coupling.", "The remaining notes are on the crystal's structure and ground state.", "Without a U, the gap in r²SCAN+rVV10 of a compound with moments on an open d shell can be several times too narrow.", "With spin–orbit coupling a gap in r²SCAN+rVV10 is usually too narrow, so it needn't be nearer the real one than the gap without.", "r²SCAN+rVV10 can choose the wrong magnetic order, or give one to a crystal that really has none."], "structure": {"cell": {"a": 6.384, "c": 12.572}, "sites": [["Ag", "2a", 0, 0, 0], ["Mn", "4d", 0, 0.5, 0.25], ["In", "2b", 0, 0, 0.5], ["Te", "8i", 0.2485, 0.2485, 0.1302]], "relaxed_in": "r²SCAN+rVV10", "starting_structure": "a calculated one from the Materials Project"}, "values": {"mean_charges_e": {"Ag": 0.15, "Mn": 0.96, "In": 0.85, "Te": -0.73}, "mean_basin_volumes_Å3": {"Ag": 25.2, "Mn": 17.2, "In": 24.2, "Te": 43.1}}, "ground_state": {"method": "r²SCAN+rVV10", "program": "our DFT code", "energy_above_hull_meV_per_atom": 14, "magnetic_order": "antiferromagnetic"}, "run_times": {"this_property": ["Our DFT code, r²SCAN+rVV10 single point with Bader charges (8 atoms, 147 k-points, spin-polarised): 71 s on 4 vCPUs (AMD EPYC)."]}}